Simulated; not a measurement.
{"formula": "MgO", "space_group": "P4_2/mnm", "property": "electric field gradients and quadrupole couplings", "method": {"name": "r²SCAN", "program": "dft", "known_error": "In our tests on 74 crystals, 83 quadrupole couplings of various elements lay typically 10% from the measured ones, and within 25% four times in five, though small ones can be far off."}, "notes": ["The gradients are for atoms at rest. Vzz is the tensor's principal value of largest size. A coupling is the size of eQVzz/h, for the isotope's tabulated quadrupole moment Q (Stone, IAEA, INDC(NDS)-0833, 2021).", "The remaining notes are on the crystal's structure and ground state.", "The gap in r²SCAN is typically 20 to 30% too narrow, by our tests."], "values": {"sites": {"Mg": {"Vzz_1e21_V_per_m2": 1.53, "asymmetry": 0.06, "Vzz_axis": "at right angles to c", "isotope": "25Mg", "quadrupole_coupling_size_MHz": 7.34, "highest_NQR_line_MHz": 2.2}, "O": {"Vzz_1e21_V_per_m2": -0.68, "asymmetry": 0.66, "isotope": "17O", "quadrupole_coupling_size_MHz": 0.421, "highest_NQR_line_MHz": 0.118}}}, "structure": {"cell": {"a": 5.499, "c": 3.267}, "sites": [["Mg", "4f", 0.1791, 0.1791, 0], ["O", "4g", 0.1836, 0.8164, 0]], "relaxed_in": "r²SCAN", "starting_structure": "a calculated one from the Alexandria database"}, "ground_state": {"method": "r²SCAN", "program": "dft", "energy_above_hull_meV_per_atom": 140, "magnetic_order": "none"}, "notes_on_the_results": {"notes": ["Among the atoms of Mg, Vzz lies along 2 different directions.", "The remaining notes are on the crystal's structure and ground state.", "The crystal lies 140 meV per atom above another structure of this formula, a measured one (COD 9006768) in space group Fm-3m."]}, "run_times": {"this_property": ["r²SCAN single point with electric field gradients (8 atoms, 384 k-points): 4 s on 4 vCPUs (AMD EPYC)."]}}